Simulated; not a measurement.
{"material": "amorphous Ni₇₀Ca₁₅Si₁₅", "family": "amorphous metals", "design": {"base": "Ni", "second": "Si", "second_percent": 15, "third": "Ca", "third_percent": 15, "fourth": null, "fourth_percent": 0}, "nominal_atomic_percent": {"Ca": 15.0, "Ni": 70.0, "Si": 15.0}, "method": "One cell of this glass, which learned potentials quenched from the melt and DFT then relaxed. One cell's values scatter about the glass's. So fast a quench leaves more disorder than a real glass has, and the composition may really crystallise or unmix. VASP then calculated the cells in r²SCAN at one k-point, without spin. A cell counts as relaxed if no force is over 0.15 eV/Å. For the moduli, our DFT code relaxed the atoms of this cell further, to a tolerance of 0.01 eV/Å, in r²SCAN at one k-point, at VASP's volume and with spin treated as in VASP. No atom moved by more than 0.05 Å. Our DFT code then relaxed the atoms again under each of six strains, at ±1%. A cell gives no moduli if an atom then moves by over 0.15 Å. One k-point is coarse for a metal, so a finer mesh could move the moduli either way. The moduli are Voigt's averages, an upper bound. Neighbours are counted within the mean of their solid-angle shells, and their means are over the atoms. The mean bond length averages each kind of bond's median. The formation energy is from the elements' crystals and molecules, whose runs had their own cutoff and k-meshes, with no correction.", "check_against_measurements": {"summary": "Against measurements on amorphous metals, this method's mean error, and its root-mean-square error in a change, were: density 3% high and 9% (31 cases); Young's modulus 9% low and 17% (58 cases, and 2 with no value). Over amorphous materials of all sorts, they were 1% high and 2% for 50 bond lengths, and 1% high and 13% for 53 coordination numbers. No formation energy or thermal conductivity was compared. Magnetisations were compared almost only for alloys rich in Fe, Co and Ni. The spins start parallel, so a dilute alloy can keep a moment here and really be no ferromagnet, as Co₄₅Y₅₅ did, with 0.12 T. Moduli for which DFT relaxed the atoms under strain, as here, weren't compared with measurements. In those that were, a learned potential proposed how the atoms shift, which relaxes them less fully, and so gives stiffer values. So this record's method is probably further below measured moduli, on average, than that comparison shows.", "properties": {"density": {"bar": "missed, with an error in a change of 9%, against a bar of 5.5% and 80% for predicting no change", "least_change_taken_as_resolved": "10%"}, "Young's modulus": {"bar": "unchecked", "least_change_taken_as_resolved": "22%"}}}, "atoms_in_the_cell": {"Ca": 15, "Ni": 70, "Si": 15}, "density_g_per_cm3": 6.269, "youngs_modulus_gpa": 90.776, "mean_coordination": 11.76, "mean_bond_length_angstrom": 2.645, "formation_energy_ev_per_atom": -0.209, "bulk_modulus_gpa": 114.767, "shear_modulus_gpa": 33.174, "failures": [], "structure_from_the_learned_potential": {"cubic_cell_side_angstrom": 11.08, "positions_angstrom": {"Ca": [[7.167, 1.257, 5.37], [7.373, 4.652, 6.524], [0.625, 6.125, 0.904], [4.662, 2.64, 2.348], [4.172, 3.785, 5.954], [10.69, 0.297, 6.243], [6.717, 6.96, 3.816], [7.705, 7.877, 0.693], [4.661, 1.02, 10.417], [10.355, 1.157, 1.079], [0.59, 8.308, 5.539], [7.757, 5.307, 9.683], [4.259, 7.64, 6.401], [2.516, 7.638, 3.034], [4.693, 10.277, 3.671]], "Ni": [[6.33, 4.39, 3.609], [5.282, 10.573, 6.348], [2.82, 3.244, 10.807], [7.868, 0.024, 0.735], [8.702, 10.645, 8.115], [2.772, 9.565, 10.143], [9.056, 0.359, 3.352], [8.989, 8.993, 6.422], [0.89, 6.47, 7.515], [5.086, 8.127, 1.712], [3.145, 7.538, 0.411], [10.75, 3.696, 2.657], [1.412, 7.511, 9.709], [6.988, 9.255, 5.23], [6.495, 2.835, 9.078], [0.149, 10.083, 3.27], [2.546, 2.87, 8.389], [6.868, 1.047, 2.423], [7.334, 9.819, 2.849], [1.008, 9.319, 1.067], [1.936, 0.453, 8.625], [10.701, 8.824, 8.288], [2.99, 5.42, 7.902], [3.039, 4.837, 1.468], [7.207, 7.374, 6.896], [8.066, 3.025, 2.65], [7.404, 2.601, 0.345], [9.462, 6.835, 7.223], [2.468, 2.227, 4.026], [4.076, 1.161, 5.269], [3.223, 5.496, 10.232], [1.876, 0.53, 0.092], [0.374, 3.649, 0.381], [1.817, 2.473, 1.775], [3.408, 9.897, 1.264], [2.022, 1.767, 6.359], [4.535, 9.907, 8.494], [8.953, 4.605, 4.27], [9.551, 9.662, 1.617], [0.602, 3.445, 5.008], [5.284, 6.593, 10.777], [8.661, 2.112, 7.938], [10.419, 7.846, 2.72], [6.12, 7.877, 8.951], [5.295, 5.762, 8.399], [9.218, 5.788, 2.313], [6.836, 10.052, 9.868], [5.104, 5.778, 1.865], [1.972, 5.614, 5.372], [2.06, 10.951, 4.64], [10.514, 0.701, 9.247], [3.947, 5.277, 3.762], [0.088, 5.817, 3.783], [0.115, 2.497, 7.862], [8.488, 8.247, 8.908], [5.779, 10.321, 1.132], [5.278, 4.16, 11.042], [9.63, 3.185, 6.188], [6.519, 0.685, 8.1], [10.354, 8.164, 10.853], [9.284, 10.097, 10.318], [3.712, 7.55, 9.074], [10.108, 4.614, 8.061], [0.378, 1.355, 3.636], [9.234, 7.048, 4.787], [2.062, 9.083, 7.945], [1.051, 4.718, 9.399], [4.287, 1.384, 7.641], [9.687, 2.999, 9.92], [7.143, 4.865, 1.361]], "Si": [[10.454, 6.606, 9.229], [8.083, 1.112, 9.847], [9.596, 2.397, 4.144], [4.939, 8.917, 10.623], [4.455, 3.757, 9.001], [10.471, 5.383, 5.875], [0.591, 9.954, 9.954], [9.234, 3.993, 0.889], [1.004, 2.239, 9.91], [6.844, 9.518, 7.552], [1.886, 4.378, 3.337], [1.313, 4.199, 7.049], [2.997, 10.702, 6.721], [1.99, 0.195, 2.361], [9.133, 9.263, 4.104]]}}, "structure_relaxed_by_dft": {"cubic_cell_side_angstrom": 11.077, "positions_angstrom": {"Ca": [[7.159, 1.283, 5.341], [7.334, 4.649, 6.554], [0.635, 6.071, 0.878], [4.701, 2.727, 2.419], [4.141, 3.795, 5.921], [10.664, 0.289, 6.214], [6.763, 7.035, 3.847], [7.688, 7.864, 0.723], [4.663, 1.025, 10.487], [10.349, 1.124, 1.049], [0.605, 8.303, 5.532], [7.786, 5.296, 9.706], [4.289, 7.609, 6.369], [2.464, 7.699, 3.013], [4.67, 10.337, 3.662]], "Ni": [[6.368, 4.467, 3.682], [5.275, 10.573, 6.343], [2.805, 3.272, 10.807], [7.864, 0.001, 0.716], [8.687, 10.606, 8.095], [2.768, 9.555, 10.122], [9.076, 0.395, 3.352], [8.984, 8.959, 6.385], [0.874, 6.466, 7.512], [5.04, 8.123, 1.738], [3.119, 7.528, 0.381], [10.747, 3.691, 2.659], [1.404, 7.515, 9.69], [6.964, 9.334, 5.238], [6.509, 2.809, 9.06], [0.147, 10.082, 3.258], [2.534, 2.86, 8.39], [6.829, 1.071, 2.355], [7.346, 9.895, 2.885], [1.024, 9.371, 1.057], [1.949, 0.424, 8.625], [10.683, 8.829, 8.273], [2.976, 5.432, 7.897], [3.093, 4.879, 1.474], [7.214, 7.375, 6.894], [8.038, 3.0, 2.683], [7.395, 2.59, 0.337], [9.462, 6.82, 7.194], [2.468, 2.168, 4.022], [4.079, 1.183, 5.316], [3.269, 5.483, 10.216], [1.879, 0.533, 0.08], [0.323, 3.606, 0.369], [1.824, 2.527, 1.787], [3.409, 9.922, 1.252], [2.012, 1.759, 6.362], [4.549, 9.907, 8.483], [8.939, 4.614, 4.282], [9.518, 9.654, 1.631], [0.61, 3.42, 4.998], [5.27, 6.616, 10.81], [8.703, 2.047, 7.915], [10.43, 7.825, 2.67], [6.119, 7.84, 8.959], [5.249, 5.718, 8.479], [9.234, 5.774, 2.315], [6.829, 10.02, 9.869], [5.159, 5.796, 1.904], [1.947, 5.596, 5.383], [2.013, 10.93, 4.638], [10.527, 0.683, 9.203], [3.957, 5.412, 3.795], [0.124, 5.8, 3.748], [0.113, 2.496, 7.843], [8.493, 8.215, 8.922], [5.78, 10.277, 1.16], [5.292, 4.167, 11.02], [9.61, 3.211, 6.201], [6.52, 0.647, 8.104], [10.359, 8.152, 10.89], [9.295, 10.078, 10.298], [3.704, 7.557, 9.048], [10.116, 4.623, 8.059], [0.361, 1.352, 3.595], [9.306, 7.047, 4.733], [2.051, 9.066, 7.924], [1.062, 4.702, 9.398], [4.278, 1.385, 7.689], [9.612, 2.961, 9.92], [7.143, 4.832, 1.389]], "Si": [[10.437, 6.638, 9.214], [8.068, 1.077, 9.831], [9.607, 2.42, 4.157], [4.924, 8.919, 10.619], [4.459, 3.692, 8.99], [10.488, 5.376, 5.857], [0.587, 9.941, 9.947], [9.213, 3.958, 0.91], [1.0, 2.229, 9.891], [6.819, 9.481, 7.557], [1.951, 4.371, 3.348], [1.309, 4.193, 7.053], [2.997, 10.685, 6.707], [2.002, 0.226, 2.353], [9.148, 9.268, 4.094]]}}, "run_times": ["tight r²SCAN relaxation in our DFT code, 6 runs (100 atoms): 22 to 45 s each on 16 vCPUs (AMD EPYC).", "r²SCAN relaxations in our DFT code at a strain of each sign, 29 runs (100 atoms): 46 to 110 s each on 16 vCPUs (AMD EPYC, Intel Xeon)."]}